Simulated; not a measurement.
{"fragment": "Si2H6", "formula": "Si2H6", "covered_by": "C6H6*, 3 in the cell, or 1.7 a nm²", "abbreviations": {"C6H6": "benzene, C6H6"}, "face": "C54-TiSi₂(111)", "about": "Part of a network of reactions for the thermal atomic layer deposition of TiSi2 on itself. The slab was cut from the crystal at rev-vdW-DF2's lattice (a = 4.805, b = 8.267, c = 8.541 Å), and is 6.9 Å thick, with its lowest 42% of atoms held and Si outermost. In rev-vdW-DF2 it had the lowest surface energy of 26 endings of 9 low-index faces that aren't polar, each in its smallest cell, at chemical potentials midway between those of the film's equilibria with its two neighbouring solids. In rev-vdW-DF2's tests of this slab with Cl, CO and an adatom, a finer k-mesh than the energies' moved an energy of adsorption by up to 0.01 eV (1.1%), a wider cell (where the site was the same) by 0.006 eV (0.5%), and more held layers by 0.04 eV (3.5%), where the percentages are of those energies' mean size. The film is taken to be this form of the crystal, though it may grow in another, or be amorphous.", "method": "Plane-wave PAW DFT in our DFT code. rev-vdW-DF2 made the structures and vibrations, from starts that learned potentials proposed, and r²SCAN+rVV10, optB88-vdW and RPBE are single points on those structures. optB88-vdW is close kin to rev-vdW-DF2, so their agreement shows little. RPBE has no dispersion, so it binds large fragments too weakly, to the slab and to each other. A star marks what is adsorbed. Energies are electronic, with no zero-point energy unless they say so. PET-MAD ran with D3 dispersion. The slab is Ti32Si64, with its lowest 40 atoms held, in a cell of 1.82 nm² by 25 Å, with a dipole correction. Its k-mesh is 2×2 shifted for structures and 2×2 shifted for energies, which are extrapolated from a Gaussian smearing of 0.2 eV. Each energy had a search for lower electronic states. rev-vdW-DF2's also tested for a magnet, and the other methods have spin only where it found one. In a bond or a structure the slab's atoms are marked (s) and the layer's (l), and z is from the slab's highest atom under the layer alone. Atoms count as bonded within 1.22 times the sum of their covalent radii plus 0.1 Å, and hollows of different stacking aren't told apart. Wavenumbers are with the slab held still, so by the reduced mass the stretch of a bond to one of its atoms is too low, by up to about half where that atom is much the lighter. The layer is held still too, so the stretch of a heavy atom's bond to one of its light atoms can be several times too low. The layer's copies are spectators, and whatever the equation names is added to them. Every structure has that same count, which stay whole on the slab but are arranged anew, and its energy is taken against the layer alone, as its own search arranged it, which needn't be the lowest way. What is added can squeeze the spectators into the rest of a small cell, which can cost more than on a wide face at this coverage. Only a metal atom that is added, bare or in a complex, may bond to spectators, and not if one of its ligands is their like. Any other bond to one counts as another species, and so as another step. Whether such a layer would form, or last at a process's temperature, isn't tested here.", "the_layer_alone_in_rev-vdW-DF2": {"copies_by_their_bonds": {"no bond to the slab": 3}}, "known_errors": ["Against 9 binding energies of H, O and small molecules on Ru, Rh and Ir, derived from measurements, the mean absolute error was 0.33 eV (29% of the mean size) in rev-vdW-DF2, 0.49 (43%) in r²SCAN+rVV10, 0.33 (29%) in optB88-vdW and 0.29 (25%) in RPBE. In rev-vdW-DF2, all of them were too strong. RPBE's error is mostly that of NH₃ and two alkanes, which it binds too weakly or not at all. In rev-vdW-DF2, 7 differences between them of over 0.2 eV (0.61 on average) were 25% off, and 100% had the right sign. So rev-vdW-DF2 missed our pass mark (0.2 eV and 25%, with differences under 50% off and 85% right in sign). Trends between faces are barely tested. No measured case had a halogen, a precursor or a large ligand, or was on Mo or a compound.", "That check is of clean faces. Among spectators only two values were checked, water's binding among O on Ru and CO's barrier to burning among O on Rh (with 0.44 of a layer, against the measured 0.5), and the mean absolute error was 0.18 eV (20% of the mean size) in rev-vdW-DF2, 0.33 (37%) in r²SCAN+rVV10, 0.18 (21%) in optB88-vdW and 0.27 (30%) in RPBE. These are too few for a pass.", "A lower arrangement may exist. A fragment that is no step's reactant has seldom had such a start.", "Of 161 random states and tops on covered faces, a search twice as long from another seed found one lower by over 0.1 eV for 29 (18%), by 1.12 eV at most, and only a higher one for 25. It found one for 1 of the 2 that had none.", "In 14 random cases with no spin in the narrower cells, VASP's r²SCAN+rVV10 gave the saddles' heights over their two ends within 0.008 eV of this program's on average (1.0% of their mean size), and 0.04 eV at worst."], "search": "The learned potential PET-MAD relaxed 56 starts, and then 32 changes to the lowest. The starts brought the free molecule down onto the layer or into a hole in it, or took its poses from the clean face, so a lower form may lie behind a barrier. Some were set aside, as it broke up (12 starts); a spectator rose out of contact with the slab (1 start). Another learned potential relaxed the lowest again. DFT relaxed 5 of the proposed structures.", "reaction": "Si2H6(g) → Si2H6*", "its_energy_eV": {"covered": {"rev-vdW-DF2": -0.71, "r²SCAN+rVV10": -0.69, "optB88-vdW": -0.69, "RPBE": 0.15, "range": "0.86 eV, 154% of their mean size (0.02 eV without RPBE)", "signs": "differ, but only by RPBE's"}}, "entrance": "PET-MAD pressed the molecule through the layer onto the slab and lifted it off in several ways, and DFT relaxed only the highest point of the lowest one or two, with the height of its centre held and springs that keep its bonds from stretching far, which can raise it. A point whose layer then moved by over 0.8 Å is passed over, so the easiest way in may be lower. It lay 5.4 Å from the slab, and at -0.19 eV against the free molecule in rev-vdW-DF2. So no clear barrier over the gas was seen, but the potential may hide one further in. The layer moved by up to 0.8 Å in that relaxation, so a point further in may lie higher.", "in_rev-vdW-DF2": {"bonded": "Si to 1 Si and 1 Ti; H to 1 Si and 1 Ti", "bonds_to_the_slab_Å": {"Si5–Ti(s)": [2.74], "Si5–Si(s)": [2.86], "H6–Si(s)": [1.76], "H6–Ti(s)": [1.86]}, "own_bonds_Å": {"Si1–H2": 1.5, "Si1–H3": 1.5, "Si1–H4": 1.5, "Si1–Si5": 2.36, "Si5–H6": 1.9, "Si5–H7": 1.51, "Si5–H8": 1.52}, "bader_charge_e": -0.6, "bader_charges_e": {"Si1": 1.88, "H2": -0.66, "H3": -0.65, "H4": -0.66, "Si5": 1.27, "H6": -0.51, "H7": -0.65, "H8": -0.64}, "work_function_eV": {"the_layer_alone": 4.35, "with_it": 4.49}, "wavenumbers_cm-1": "46 66 99 107 143 194 351 407 448 480 556 673 689 794 850 890 901 908 1342 1985 2027 2111 2124 2128", "to_the_nearest_spectators_Å": ["H7–H(l) 2.53", "H8–H(l) 2.71", "H7–H(l) 2.81"], "structure_Å": "Si1 0.00 0.00 2.81; H2 0.90 1.17 2.58; H3 -0.11 -0.21 4.29; H4 -1.36 0.34 2.29; Si5 0.88 -1.95 1.82; H6 1.61 -3.08 0.48; H7 0.12 -3.09 2.46; H8 2.24 -2.04 2.49; Ti(s) 1.13 -1.96 -0.92; Si(s) -1.22 -2.46 -0.06; Si(s) 1.91 -4.32 -0.74; H(l) 0.92 -5.30 3.39; H(l) 4.28 -0.36 3.06; H(l) -2.58 -2.82 3.19"}, "notes": ["So that value says nothing of the layer's effect, and isn't given."], "doubts": ["Some of these results are doubtful; see the notes after them."], "notes_on_the_results": {"doubts": ["In rev-vdW-DF2 2 of 5 starts of Si2H6* didn't stay as they were. The lowest of those became SiH3SiH2* + H*, 0.04 eV above the given state, which may be short-lived.", "On PET-MAD 12 of 56 starts of Si2H6* broke up, so it may split where it reaches the slab, as most of those starts put it in a ready hole in the layer. Its state is only the lowest that stayed whole."]}, "run_times": ["a search for a fragment's layers with the learned potential PET-MAD (192 atoms): 5,663 s on 16 vCPUs (AMD EPYC).", "anneals by molecular dynamics, and relaxations with a learned potential, and not DFT (132 atoms): 143 s on one shared H100.", "relaxations with a learned potential, and not DFT, 2 runs (132 to 140 atoms): 3 s each on one shared H100.", "rev-vdW-DF2 relaxation of a slab in our DFT code, 9 runs (132 to 140 atoms): 192 to 2,873 s each on 16 vCPUs (AMD EPYC, Intel Xeon).", "rev-vdW-DF2 single point on a slab in our DFT code, with a search for lower electronic states, 6 runs (132 to 140 atoms): 32 to 653 s each on 16 vCPUs (AMD EPYC, Intel Xeon).", "a search for a fragment's poses with the learned potential PET-MAD (104 atoms): 410 s on 16 vCPUs (Intel Xeon).", "a search for a fragment's poses among spectators with the learned potential PET-MAD (140 atoms): 1,138 s on 16 vCPUs (Intel Xeon).", "r²SCAN+rVV10 single point on a slab in our DFT code, with a search for lower electronic states, 4 runs (132 to 140 atoms): 117 to 166 s each on 16 vCPUs (AMD EPYC).", "optB88-vdW single point on a slab in our DFT code, with a search for lower electronic states, 4 runs (132 to 140 atoms): 52 to 104 s each on 16 vCPUs (AMD EPYC, Intel Xeon).", "RPBE single point on a slab in our DFT code, with a search for lower electronic states, 4 runs (132 to 140 atoms): 32 to 50 s each on 16 vCPUs (AMD EPYC, Intel Xeon).", "rev-vdW-DF2 force constants of an adsorbate by finite differences in our DFT code, 2 runs (140 atoms): 523 to 1,408 s each on 16 vCPUs (AMD EPYC, Intel Xeon).", "rev-vdW-DF2 relaxation with a molecule's height held in our DFT code, with the learned potential PET-MAD choosing the steps, 2 runs (140 atoms): 133 to 337 s each on 16 vCPUs (AMD EPYC, Intel Xeon)."]}